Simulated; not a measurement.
{"formula": "CaCuP", "space_group": "P6_3/mmc", "property": "effective masses", "method": {"name": "HSE06 with spin–orbit coupling and without phonons, as the bare bands' conductivity masses, averaged over each edge's carriers at 300 K", "program": "dft"}, "notes": ["Coordinates of k are in the reciprocal axes of the conventional cell."], "caution": "Some of these results are doubtful; see the notes after them.", "structure": {"cell": {"a": 4.01, "c": 7.894}, "sites": [["Ca", "2a", 0, 0, 0], ["Cu", "2c", "1/3", "2/3", 0.25], ["P", "2d", "1/3", "2/3", 0.75]], "relaxed_in": "r²SCAN", "starting_structure": "a calculated one from the Materials Project"}, "values": {"electron_mass_mₑ": 0.73, "electron_mass_in_the_lightest_direction_mₑ": 0.69, "electron_mass_in_the_heaviest_direction_mₑ": 0.75, "electron_density_of_states_mass_mₑ": 2.5, "effective_density_of_conduction_states_at_300_K_per_cm3": 9.9e+19, "hole_mass_mₑ": 0.23, "hole_mass_in_the_lightest_direction_mₑ": 0.17, "hole_mass_in_the_heaviest_direction_mₑ": 0.81, "hole_density_of_states_mass_mₑ": 0.33, "effective_density_of_valence_states_at_300_K_per_cm3": 4.7e+18}, "measured": ["Measured on CaCuP (P63/mmc): hole mass 0.44 m_e (film)."], "ground_state": {"method": "r²SCAN", "program": "dft", "energy_above_hull_meV_per_atom": 0, "magnetic_order": "none"}, "notes_on_the_results": {"notes": ["Electrons at 300 K, from the DFT code's levels in HSE06, with spin–orbit coupling. The sums are on a k-mesh of 19,200 points, which is filled where there are carriers. HSE06's levels were found at 246 distinct points, and give a gap of 0.40 eV. The electrons lie in six valleys near k = (0.5, 0, 0.31).", "Over all their valleys, the conductivity mass is 0.75 mₑ in the ab plane and 0.69 along c, with a harmonic mean of 0.73. The density-of-states mass is 2.50 mₑ, and so the complexity factor is 6.4, which is that mass over the conductivity mass's harmonic mean in all three directions, both unrounded, to the power 3/2. Among the calculated states within 0.1 eV of the edge, the next band lies at least 0.11 eV higher at the same wavevector.", "Holes at 300 K, from the DFT code's levels in HSE06, with spin–orbit coupling. The sums are on a k-mesh of 40,368 points, which is filled where there are carriers. HSE06's levels were found at 49 distinct points, and give a gap of 0.40 eV. The holes lie in one valley at Γ.", "Over all their valleys, the conductivity mass is 0.17 mₑ in the ab plane and 0.81 along c, with a harmonic mean of 0.23. The density-of-states mass is 0.33 mₑ, and so the complexity factor is 1.7, which is that mass over the conductivity mass's harmonic mean in all three directions, both unrounded, to the power 3/2. Among the calculated states within 0.1 eV of the edge, the next band lies at least 0.02 eV lower at the same wavevector.", "The remaining notes are on the crystal's structure and ground state.", "The ground state's bands, in r²SCAN, touch or overlap only slightly, and that functional can close a real gap."], "on_the_method": {"known_error": "We have no test on so narrow a gap, and in our tests on 15 crystals without moments and with gaps over 1 eV, HSE06's electron masses were typically 10% from the measured ones, while holes' are less sure."}}, "run_times": {"this_property": ["HSE06 single point with band energies (6 atoms, 196 k-points, bands at 2 k-points): 30 s on 16 vCPUs (Intel Xeon).", "r²SCAN single point with band energies, 2 runs (6 atoms, 75 k-points, bands at 39 k-points): 7 s each on 4 vCPUs (Intel Xeon).", "HSE06+SOC single point with band energies, 25 runs (6 atoms, 75 k-points): from 92 s (bands at 3 k-points) to 12 min (bands at 17 k-points) on 16 vCPUs, summing to 2.2 h.", "Together these used 35 vCPU-hours."]}}